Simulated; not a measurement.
{"property": "how strain changes a hop's barrier", "host": "wurtzite AlN", "formula": "AlN", "defect": "an interstitial Ge", "symbol": "Ge_i", "method": "Plane-wave PAW DFT, in a supercell of 160 sites with one k-point away from Γ, Gaussian smearing of 0.01 eV and no symmetry, at 0 K and without vibrations, dispersion or spin–orbit coupling. The starts are the lowest form and the highest saddle of the lowest path for long-range travel that a search with elastic bands had found in r²SCAN, without strain and with an older build. r²SCAN relaxed the atoms to 0.005 eV/Å without strain, and to 0.01 at each strain of the series. The saddle, to twice those forces, came from a minimum-mode search that tested its curvature and order once but not its ends, and was mostly followed by relaxations across that mode and our own Newton steps along it. HSE06 and PBEsol each moved the atoms again, without strain. Each method has its own lattice and elastic constants, and its cutoff's middle is 570 eV in r²SCAN, 510 eV in HSE06 and 510 eV in PBEsol. Each relaxed cell was searched for lower electronic states. A strained one starts from the unstrained structure and magnetic order, so another form may come lower under strain. Dipoles come from the stress less the perfect supercell's, averaged over the defect's own symmetry.", "known_error": "This kind missed its check against measurements. The main methods missed five measured migration volumes, all small, by 93% of their mean size on average. Only one was in a host with a gap, germanium, where r²SCAN has the right sign but over twice the size. No saddle's anisotropy was checked. A migration volume can depend on the supercell's size, mostly in oxides and Ge. In r²SCAN a larger supercell changed 13 of 77 migration volumes by over 10% and 0.5 Å³, with a median of 19% among those. Ten of them were among the 32 in oxides, and two among the five in Ge.", "definitions": "Strain and stress are positive in tension. The conventional cell's a lies along x and its b in the plane of x and y, and tensors are listed as xx, yy, zz, yz, xz and xy. The elastic dipole is minus the formation energy's slope in the strain, with the atoms' chemical potentials fixed. The relaxation volume is that energy's slope in the pressure, where 1 Å³ is 6.24 meV/GPa. It's the crystal's change of volume at a fixed number of sites. An atom's listed neighbours are only its nearest, and may leave out bonds that are over about a tenth longer. The barrier is the saddle's energy over the lowest form's, which needn't lie beside it, and leaves out the defect's formation. The migration dipole is the saddle's less the mean over the lowest form's orientations, and a positive migration volume means that pressure raises the barrier. Under biaxial strain the crystal is a film on the named plane with a free face, and under uniaxial stress a bar along the named direction with free sides, both by linear elasticity. Slopes are for the printed orientation under each equivalent plane or direction. The series takes at each sign the one that lowers the energy most, as if the defect could turn, and does so for the form and the saddle separately, so it gives the easiest copy of this hop, which needn't be enough for long-range travel. The barrier's slopes hold only while a strain splits the lowest form's orientations by less than kT.", "notes": ["Another form lay within 0.15 eV of the lowest, and could fall below it under strain.", "This charge needn't be the stable one at a given Fermi level.", "Without strain, one such path runs only within one plane, or any equivalent one, and the search found none as low that spreads further."], "host_crystal": {"space_group": "P6_3mc", "a_b_c_Å": {"r²SCAN": [3.107, 3.107, 4.979], "HSE06": [3.105, 3.105, 4.968], "PBEsol": [3.113, 3.113, 4.982]}, "volume_per_atom_Å3": {"r²SCAN": 10.41, "HSE06": 10.37, "PBEsol": 10.45}, "bulk_modulus_GPa": {"r²SCAN": 210, "HSE06": 212, "PBEsol": 200}, "elastic_constants_in_r²SCAN_GPa": {"C11": 407, "C12": 137, "C13": 105, "C33": 383, "C44": 123, "C66": 135}, "band_gap_eV": {"r²SCAN": 4.91, "HSE06": 5.62, "PBEsol": 4.11}, "gap_under_pressure_meV_per_GPa": {"r²SCAN": 42.1, "HSE06": 43.7, "PBEsol": 41.2}}, "lowest_form": {"charge": 0, "net_spin_μB": 0, "structure_in_r²SCAN": {"point_group_within_0.1_Å": "m", "in_words": "One Ge has 1 N at 1.77 Å and 2 Al at 2.23 to 2.25 Å, and lies 0.54 Å from a site of N, which in the perfect crystal has 4 neighbours at a mean 1.89 Å. One N lies between the sites, with 1 Ge at 1.77 Å and 3 Al at 1.81 to 1.95 Å. The host's other largest moves are Al by 0.73 Å, Al by 0.49 Å, Al by 0.41 Å and Al by 0.40 Å.", "nearest_atoms_Å": ["N 0.00 0.52 0.72", "Ge 0.00 -0.52 -0.72", "Al -1.75 0.97 0.54", "Al 1.75 0.97 0.54", "Al 0.00 -0.09 2.57", "Al 0.00 -2.44 0.42", "Al 0.00 -0.12 -2.93"]}, "Bader_charges_and_volumes_in_r²SCAN": "Ge -0.39 e and 18.9 Å³; N -2.17 e and 13.2 Å³; the perfect host's Al +2.50 e and 3.7 Å³; the perfect host's N -2.50 e and 17.1 Å³", "elastic_dipole_eV": {"r²SCAN": [26.4, 35.9, 30.3, 1.7, 0.0, 0.0], "HSE06": [26.0, 35.9, 30.3, 1.7, 0.0, 0.0], "PBEsol": [24.5, 32.9, 28.5, 1.3, 0.0, 0.0]}, "relaxation_volume_Å3": {"r²SCAN": 23.6, "HSE06": 23.2, "PBEsol": 22.9}}, "saddle": {"charge": 0, "net_spin_μB": 0, "structure_in_r²SCAN": {"point_group_within_0.1_Å": "m", "in_words": "One Ge lies between the sites, with 2 N at 1.91 to 1.94 Å and 6 Al at 2.30 to 2.53 Å. One N has 3 Al at 1.83 to 1.93 Å and 1 Ge at 1.91 Å, and lies 0.54 Å from a site of N, which in the perfect crystal has 4 neighbours at a mean 1.89 Å. The host's other largest moves are N by 0.50 Å, Al by 0.48 Å, Al by 0.48 Å and N by 0.46 Å.", "nearest_atoms_Å": ["N -0.90 0.32 0.06", "Ge 0.90 -0.32 -0.06", "Al -2.09 1.50 0.79", "Al -0.88 -1.39 0.94", "Al -0.54 0.57 -1.83", "N 0.61 -2.23 0.08", "Al 2.89 -0.86 0.97", "Al 1.48 1.66 0.99", "N 3.01 0.87 0.20", "Al 0.98 -2.05 -1.81", "Al 2.58 0.62 -1.70"]}, "Bader_charges_and_volumes_in_r²SCAN": "Ge -0.58 e and 16.7 Å³; N -2.19 e and 15.1 Å³", "elastic_dipole_eV": {"r²SCAN": [37.1, 22.7, 31.2, 2.8, 4.8, 12.5], "HSE06": [37.1, 22.6, 31.2, 2.8, 4.9, 12.5], "PBEsol": [34.5, 21.8, 29.7, 2.5, 4.3, 11.0]}, "relaxation_volume_Å3": {"r²SCAN": 23.2, "HSE06": 23.0, "PBEsol": 23.0}}, "hop": {"largest_moves_between_its_ends": "Ge by (-0.5, 0.8, 0.0) Å, N by (-0.7, -0.4, -0.4) Å and N by (0.7, 0.4, 0.4) Å", "barrier_eV": {"r²SCAN": 1.12, "HSE06": 1.16, "PBEsol": 1.01}, "migration_dipole_eV": {"r²SCAN": [6.0, -8.5, 0.8, 2.8, 4.8, 12.5], "HSE06": [6.1, -8.4, 0.9, 2.8, 4.9, 12.5], "PBEsol": [5.7, -6.9, 1.3, 2.5, 4.3, 11.0]}, "migration_volume_Å3": {"r²SCAN": -0.3, "HSE06": -0.3, "PBEsol": 0.1}, "slopes_of_the_barrier": {"meV_per_%_of_biaxial_strain": {"(0 0 1)": {"r²SCAN": 30, "HSE06": 28, "PBEsol": 20}}, "meV_per_%_of_strain_under_uniaxial_stress": {"[1 0 0], [1 1 0]": {"r²SCAN": -83, "HSE06": -83, "PBEsol": -75}, "[0 1 0]": {"r²SCAN": 197, "HSE06": 196, "PBEsol": 171}}}, "classical_rates_with_an_assumed_prefactor_of_1e13_per_s": {"at_400_°C": {"log10_of_hops_per_s": {"r²SCAN": 4.6, "HSE06": 4.4, "PBEsol": 5.5}, "factor_at_1_GPa_of_pressure": {"r²SCAN": 1.0, "HSE06": 1.0, "PBEsol": 0.99}, "range_of_the_methods_in_decades": 1.1}, "at_1000_°C": {"log10_of_hops_per_s": {"r²SCAN": 8.6, "HSE06": 8.4, "PBEsol": 9.0}, "factor_at_1_GPa_of_pressure": {"r²SCAN": 1.0, "HSE06": 1.0, "PBEsol": 0.99}, "range_of_the_methods_in_decades": 0.6}}}, "agreement_of_the_methods": "Each of the defect's volumes and slopes has 3 methods. Of the 5 that aren't close to zero, they agree on every sign, and their range is a median 10% of the largest size.", "series_in_r²SCAN": {"hydrostatic_pressure": {"volume_change_%": [-1.5, 0.0, 1.5], "pressure_GPa": [3.24, 0.0, -3.05], "lowest_form": {"change_in_formation_energy_meV": [468, 0, -458], "mean_distance_from_Ge_to_its_1_nearest_N_Å": [1.77, 1.774, 1.777]}, "saddle": {"change_in_formation_energy_meV": [462, 0, -450], "mean_distance_from_Ge_to_its_2_nearest_N_Å": [1.914, 1.924, 1.933]}, "barrier_eV": [1.112, 1.117, 1.126]}, "biaxial_strain_on_(0 0 1)": {"strain_%": [-2.0, -1.0, 0.0, 1.0, 2.0], "stress_GPa": [-10.58, -5.08, 0.0, 4.68, 8.97], "volume_change_per_unit_strain": 1.45, "lowest_form": {"change_in_formation_energy_meV": [883, 449, 0, -461, -932], "mean_distance_from_Ge_to_its_1_nearest_N_Å": [1.766, 1.77, 1.774, 1.778, 1.782]}, "saddle": {"change_in_formation_energy_meV": [856, 427, 0, -425, -846], "mean_distance_from_Ge_to_its_2_nearest_N_Å": [1.899, 1.911, 1.924, 1.936, 1.95]}, "barrier_eV": [1.09, 1.095, 1.117, 1.154, 1.204]}, "uniaxial_stress_along_[1 0 0]_unless_another_is_named": {"strain_%": [-1.0, 0.0, 1.0], "stress_GPa": [-3.56, 0.0, 3.39], "volume_change_per_unit_strain": 0.52, "lowest_form": {"direction": ["[1 0 0]", null, "[1 1 0]"], "change_in_formation_energy_meV": [94, 0, -200], "mean_distance_from_Ge_to_its_1_nearest_N_Å": [1.77, 1.774, 1.774]}, "saddle": {"direction": ["[0 1 0]", null, "[1 0 0]"], "change_in_formation_energy_meV": [-36, 0, -250], "mean_distance_from_Ge_to_its_2_nearest_N_Å": [1.913, 1.924, 1.925]}, "barrier_eV": [0.987, 1.117, 1.068]}}, "run_times": ["r²SCAN relaxation and search for lower states of the perfect supercell, in the DFT code (160 atoms): 79 s on 8 vCPUs (AMD EPYC).", "r²SCAN relaxation and search for lower states, in the DFT code (161 atoms): 182 s on 8 vCPUs (AMD EPYC).", "r²SCAN relaxations and searches for lower states under strain of the perfect supercell, in the DFT code, 5 runs (160 atoms): 119 to 241 s each on 8 vCPUs (AMD EPYC).", "r²SCAN relaxations and searches for lower states under strain, in the DFT code (161 atoms): 899 s on 8 vCPUs (AMD EPYC).", "r²SCAN saddle search and search for lower states, in the DFT code (161 atoms): 445 s on 8 vCPUs (AMD EPYC).", "r²SCAN saddle searches and searches for lower states under strain, in the DFT code (161 atoms): 793 s on 8 vCPUs (AMD EPYC).", "HSE06 relaxation and search for lower states of the perfect supercell, in the DFT code (160 atoms): 27 s on one H200.", "HSE06 relaxation and search for lower states, in the DFT code (161 atoms): 34 s on one H100.", "HSE06 saddle search and search for lower states, in the DFT code (161 atoms): 26 s on one H200.", "PBEsol relaxation and search for lower states of the perfect supercell, in the DFT code (160 atoms): 36 s on 8 vCPUs (AMD EPYC).", "PBEsol relaxation and search for lower states, in the DFT code (161 atoms): 47 s on 8 vCPUs (AMD EPYC).", "PBEsol saddle search and search for lower states, in the DFT code (161 atoms): 59 s on 8 vCPUs (AMD EPYC)."]}